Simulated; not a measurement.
{"formula": "Cs3NaCr2Br9", "space_group": "P-3m1", "property": "effective masses", "method": {"name": "r²SCAN+U+rVV10 without spin–orbit coupling or phonons, as the bare bands' conductivity masses, averaged over each edge's carriers at 300 K", "program": "The DFT code and BoltzTraP2 26.3.1", "known_error": "We have no test on magnets, whose masses depend strongly on the functional and the U."}, "notes": ["A carrier's mass is the harmonic mean over directions.", "The distance to the next band is the least at one k-point, among the states within 0.1 eV of the edge.", "The masses are averaged over magnetic domains.", "A density-of-states mass is that of one band with both spins which would hold as many carriers.", "The moments are held in their order, which a real crystal may have lost at 300 K. Another order, even of nearly the same energy, can halve or double a heavy mass.", "These masses can depend strongly on the U, and with the same U two codes differed by a quarter in one of our tests. Real carriers in such a crystal may hop as small polarons, which are left out.", "The remaining notes are on the crystal's structure and ground state.", "In our tests on five chlorides and bromides, the gap in r²SCAN with a U was up to 1.5 eV too narrow.", "r²SCAN+U+rVV10 can choose the wrong magnetic order, or give one to a crystal that really has none."], "caution": "Some of these results are doubtful; see the notes after them.", "structure": {"cell": {"a": 7.563, "c": 9.327}, "sites": [["Cs", "1a", 0, 0, 0], ["Cs", "2d", "1/3", "2/3", 0.3389], ["Na", "1b", 0, 0, 0.5], ["Cr", "2d", "1/3", "2/3", 0.836], ["Br", "3e", 0.5, 0, 0], ["Br", "6i", 0.1741, 0.8259, 0.6825]], "relaxed_in": "r²SCAN+U+rVV10 (U = 1 eV on Cr)", "starting_structure": "a calculated one from the Alexandria database"}, "values": {"electron_mass_mₑ": 0.5, "electron_masses_by_direction_mₑ": {"in the ab plane": 0.45, "along c": 0.63}, "electron_density_of_states_mass_mₑ": 0.42, "effective_density_of_conduction_states_at_300_K_per_cm3": 6.9e+18, "conduction_bottom_at": "L", "distance_to_the_next_conduction_band_of_its_spin_eV": 0.21, "distance_to_the_conduction_bottom_of_the_other_spin_eV": 2.4, "hole_mass_mₑ": 2.3, "hole_masses_by_direction_mₑ": {"in the ab plane": 2.1, "along c": 2.9}, "hole_density_of_states_mass_mₑ": 4.1, "effective_density_of_valence_states_at_300_K_per_cm3": 2.1e+20, "valence_top_at": "L", "distance_to_the_next_valence_band_of_its_spin_eV": 1.11, "distance_to_the_valence_top_of_the_other_spin_eV": 1.16}, "ground_state": {"method": "r²SCAN+U+rVV10", "program": "dft", "energy_above_hull_meV_per_atom": 28, "magnetic_order": "ferromagnetic", "kind_of_order_is_decided_in_this_method": false}, "notes_on_the_results": {"notes": ["The gap of these bands, 0.20 eV, is well under HSE06's, 0.40, but HSE06 can overstate the gaps of such compounds, so either may be the nearer.", "The real crystal may be a metal, without these band edges.", "The remaining notes are on the crystal's structure and ground state.", "The magnetic order is undecided, since an order that lay near or below parallel spins in rougher runs has no final run on this structure.", "A distortion to a lower symmetry strains the crystal by up to 0.9% and shifts atoms by up to 0.05 Å, which is averaged out in the structure that is given."]}, "run_times": {"this_property": ["r²SCAN+U+rVV10 single point with band energies, 5 runs (15 atoms, 100 k-points, spin-polarised): from 67 s (bands at 273 k-points) to 99 s (bands at 74 k-points) on 16 vCPUs (Intel Xeon), summing to 6.8 min.", "BoltzTraP2, band interpolation and Boltzmann transport (15 atoms, 3 bands, 588 irreducible k-points): 5 s on 4 vCPUs (Intel Xeon).", "Together these used 1.8 vCPU-hours."]}}